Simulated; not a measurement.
{"formula": "La6Cu2Zn", "space_group": "Immm", "property": "electric field gradients and quadrupole couplings", "method": {"name": "r²SCAN", "program": "dft", "known_error": "In our tests on 74 crystals, 83 quadrupole couplings of various elements lay typically 10% from the measured ones, and within 25% four times in five, though small ones can be far off."}, "notes": ["The gradients are for atoms at rest. Vzz is the tensor's principal value of largest size. A coupling is the size of eQVzz/h, for the isotope's tabulated quadrupole moment Q (Stone, IAEA, INDC(NDS)-0833, 2021). A site's number counts its element's sites in the structure's order."], "caution": "Some of these results are doubtful; see the notes after them.", "structure": {"cell": {"a": 9.585, "b": 10.569, "c": 10.57}, "sites": [["La", "8l", 0, 0.3167, 0.2433], ["La", "8m", 0.1914, 0, 0.1622], ["La", "8n", 0.2798, 0.3317, 0], ["Cu", "4g", 0, 0.1767, 0], ["Cu", "4i", 0, 0, 0.3792], ["Zn", "2b", 0, 0.5, 0.5], ["Zn", "2d", 0.5, 0, 0.5]], "relaxed_in": "r²SCAN", "starting_structure": "a calculated one from the Alexandria database"}, "values": {"sites": {"La1": {"Vzz_1e21_V_per_m2": 10.7, "asymmetry": 0.78, "isotope": "139La", "quadrupole_coupling_size_MHz": 53.1, "highest_NQR_line_MHz": 10.6}, "La2": {"Vzz_1e21_V_per_m2": -5.89, "asymmetry": 0.88, "isotope": "139La", "quadrupole_coupling_size_MHz": 29.3, "highest_NQR_line_MHz": 5.76}, "La3": {"Vzz_1e21_V_per_m2": -10.8, "asymmetry": 0.05, "isotope": "139La", "quadrupole_coupling_size_MHz": 53.8, "highest_NQR_line_MHz": 11.5}, "Cu1": {"Vzz_1e21_V_per_m2": 2.87, "asymmetry": 0.39, "Vzz_axis": "along c", "isotope": "63Cu", "quadrupole_coupling_size_MHz": 15.3, "highest_NQR_line_MHz": 7.84}, "Cu2": {"Vzz_1e21_V_per_m2": 4.53, "asymmetry": 0.82, "Vzz_axis": "along a", "isotope": "63Cu", "quadrupole_coupling_size_MHz": 24.1, "highest_NQR_line_MHz": 13.3}, "Zn1": {"Vzz_1e21_V_per_m2": 1.42, "asymmetry": 0.23, "isotope": "67Zn", "quadrupole_coupling_size_MHz": 4.19, "highest_NQR_line_MHz": 1.24}, "Zn2": {"Vzz_1e21_V_per_m2": -0.47, "asymmetry": 0.18, "isotope": "67Zn", "quadrupole_coupling_size_MHz": 1.38, "highest_NQR_line_MHz": 0.411}}}, "ground_state": {"method": "r²SCAN", "program": "dft", "energy_above_hull_meV_per_atom": 40, "magnetic_order": "none"}, "notes_on_the_results": {"notes": ["By Löwdin's projections, Cu1's d orbitals hold 9.66 electrons, and dxy + dx²−y² − (dxz + dyz)/2 − dz² is +0.01, with z along the axis of Vzz; Cu2's d orbitals hold 9.67 electrons, and dxy + dx²−y² − (dxz + dyz)/2 − dz² is +0.02, with z along the axis of Vzz. These counts move charge from anions to cations, so they compare only between sites with like neighbours, and to about 0.03 electron. A positive imbalance makes Vzz more positive, but uneven p orbitals, which aren't counted, often outweigh it.", "At La1, La2, La3, Zn1 and Zn2, a coarser mesh of k-points may change the gradient by up to a quarter, or by 0.04 × 10²¹ V/m² where it is small.", "Where the asymmetry is near 1, Vzz's sign and axis say little."]}, "run_times": {"this_property": ["r²SCAN single point with electric field gradients, 2 runs (18 atoms): 27 s (192 k-points) and 43 s (7×7×7 k-mesh) on 16 vCPUs (AMD EPYC).", "r²SCAN single point (18 atoms, 192 k-points): 48 s on 16 vCPUs (AMD EPYC).", "Together these used 31 vCPU-minutes."]}}